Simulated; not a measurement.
{"formula": "C9H8F7NSi", "space_group": "P-1", "property": "band gap", "method": {"name": "HSE06, without phonons or spin–orbit coupling, but for the values that name the coupling", "program": "dft", "known_error": ""}, "notes": ["Coordinates of k are in the reciprocal axes of the conventional cell."], "caution": "The crystal's structure or ground state is in some doubt; see the notes after the results.", "values": {"band_gap_eV": 3.88, "gap_type": "indirect", "valence_top_at": "zone-boundary point k = (0, 0.5, 0.5)", "conduction_bottom_at": "zone-boundary point k = (0.5, 0.5, 0.5)", "least_direct_gap_eV": 3.97, "least_direct_gap_at": "zone-boundary point k = (0.5, 0.5, 0.5)", "band_gap_with_spin_orbit_eV": 3.88}, "structure": {"cell": {"a": 5.382, "b": 10.88, "c": 9.993, "alpha": 69.49, "beta": 81.95, "gamma": 74.74}, "sites": [["N", "2i", 0.215, 0.4449, 0.3305], ["H", "2i", -0.1553, 0.6742, 0.4579], ["H", "2i", 0.119, 0.4544, 0.7835], ["H", "2i", -0.022, 0.7156, 0.5852], ["H", "2i", 0.0961, 0.4333, 0.1392], ["H", "2i", 0.1282, 0.5665, 0.5409], ["H", "2i", 0.4441, 0.2708, 0.2851], ["H", "2i", 0.5598, 0.3171, 0.4144], ["H", "2i", 0.587, 0.4115, 0.2312], ["Si", "2i", 0.2057, 0.6561, 0.0822], ["C", "2i", -0.0567, 0.6319, 0.558], ["C", "2i", -0.0009, 0.0014, 0.7115], ["C", "2i", 0.0864, 0.5061, 0.1949], ["C", "2i", 0.1015, 0.1082, 0.8624], ["C", "2i", 0.1271, 0.7929, 0.1636], ["C", "2i", 0.2312, 0.9018, 0.3172], ["C", "2i", 0.1671, 0.0063, 0.802], ["C", "2i", 0.2885, 0.8008, 0.256], ["C", "2i", 0.4641, 0.3566, 0.314], ["F", "2i", 0.0787, 0.7167, 0.9315], ["F", "2i", 0.0569, 0.9053, 0.6523], ["F", "2i", 0.2695, 0.1083, 0.9493], ["F", "2i", 0.3938, 0.9078, 0.4026], ["F", "2i", 0.3873, 0.9132, 0.8318], ["F", "2i", 0.5105, 0.7079, 0.2892], ["F", "2i", 0.4907, 0.3759, 0.9518]], "relaxed_in": "r²SCAN+rVV10", "starting_structure": "a measured one from the Crystallography Open Database"}, "ground_state": {"method": "r²SCAN+rVV10", "program": "dft", "energy_above_hull_meV_per_atom": 443, "band_gap_eV": 2.92, "magnetic_order": "none"}, "notes_on_the_results": {"notes": ["Spin–orbit coupling doesn't change the gap in r²SCAN on this structure, and so is taken not to change HSE06's.", "The remaining notes are on the crystal's structure and ground state.", "The crystal's relaxation moved far from the starting structure.", "Its volume ends 11% smaller and its cell's a ends 9% shorter than in the measured structure from which it began. The calculation leaves out thermal and zero-point expansion."]}, "run_times": {"this_property": ["HSE06 single point with band energies (52 atoms, 24 k-points, bands at 4 k-points): 40 s on 32 vCPUs (Intel Xeon).", "r²SCAN single point, 2 runs (52 atoms): 23 s (84 k-points) and 26 s (24 k-points) on 16 vCPUs (Intel Xeon).", "r²SCAN single point with band energies, 3 runs (52 atoms, 24 k-points): from 26 s (bands at 30 k-points) to 42 s (bands at 81 k-points) on 16 vCPUs (Intel Xeon), summing to 95 s.", "r²SCAN+SOC single point with band energies (52 atoms, 24 k-points, with a search for the band edges over many further k-points): 39 s on 16 vCPUs (Intel Xeon).", "Together these used 70 vCPU-minutes.", "Of these, the runs added for a study of the band edges with spin–orbit coupling (methods run: r²SCAN, r²SCAN+SOC) used 49 vCPU-minutes.", "A calculation may also rest on runs that weren't added for it."]}}